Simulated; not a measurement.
{"formula": "BaSrBi", "space_group": "P4/nmm", "property": "Bader charges", "method": {"name": "r²SCAN+rVV10, with Bader's analysis of the density", "program": "our DFT code", "known_error": "In our tests on over 100 crystals, our DFT code's and VASP's mean charges of an element differed by 0.01 e in the median, and by about 0.3 e at most, in perchlorates, where our DFT code's match a calculation with all the electrons."}, "notes": ["A Bader charge is not an oxidation state: in a salt it's usually smaller, and in an alloy it also counts how the atoms share the space.", "Our own script averages the atoms' charges, and gives any maximum of the density on a bond between two like atoms of a non-metal or metalloid to those atoms.", "Electrons between the atoms, as in an electride, count as an atom's unless the density has a maximum there.", "The values leave out spin–orbit coupling."], "caution": "Some of these results are doubtful; see the notes after them.", "values": {"mean_charges_e": {"Ba": 1.14, "Sr": null, "Bi": -2.01}, "mean_basin_volumes_Å3": {"Ba": 35.1, "Sr": null, "Bi": 61.8}, "electrons_outside_the_atoms_per_formula_unit": null}, "structure": {"origin_choice": 2, "cell": {"a": 5.136, "c": 9.525}, "sites": [["Ba", "2c", 0.25, 0.25, 0.3544], ["Sr", "2a", 0.75, 0.25, 0], ["Bi", "2c", 0.25, 0.25, 0.7406]], "relaxed_in": "r²SCAN+rVV10", "starting_structure": "a calculated one from the Alexandria database"}, "ground_state": {"method": "r²SCAN+rVV10", "program": "our DFT code", "energy_above_hull_meV_per_atom": 45, "magnetic_order": "antiferromagnetic"}, "notes_on_the_results": {"notes": ["The density has maxima away from the nuclei, whose electrons belong to no atom.", "Some are so faint that a small change of the density could remove them. Sr has +1.12 e with them and about +0.92 without, so its charge is not settled.", "For the same reason we give no value for the electrons outside the atoms or Sr's mean volume.", "The basins leave out 3% of the cell, where the density is under 0.001 electrons per bohr³ or belongs to no atom.", "The remaining notes are on the crystal's structure and ground state.", "The crystal lies 45 meV per atom above another structure of this formula, one from our own calculations in space group I4/mmm.", "DFT often gives a metal weak moments that the real one lacks, so this one's may not be real.", "The ground state's bands, in r²SCAN+rVV10, touch or overlap only slightly, and that functional can close a real gap."]}, "run_times": {"this_property": ["Our DFT code, r²SCAN+rVV10 single point with Bader charges (12 atoms, 196 k-points, spin-polarised): 33 s on 16 vCPUs (AMD EPYC)."]}}